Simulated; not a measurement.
{"formula": "BaAu2O4", "space_group": "I4_1/a", "property": "orbital make-up of the electronic states", "method": {"name": "r²SCAN, with Löwdin's projections of the states", "program": "our DFT code", "known_error": "In our tests on 61 crystals, our DFT code and VASP agreed within 0.05 eV on a centre and 1 point on a share nine times in ten, but another choice of orbitals often changes a share by 10 to 60% of itself, and typically moves a centre by 0.1 eV, or by 0.3 for an early metal's d and 0.7 for a metal's p."}, "notes": ["Our DFT code projects the states on free atoms' orbitals, made orthogonal by Löwdin's method, and our own script averages over energy, so counts and shares are approximate.", "A shell's centre is the mean energy of the middle 80% of its filled states, over all its element's atoms, and its marks are the means around their 10% and 90% points. Its count includes its share of the bonds, so a formally empty shell has one too.", "What a shell has below the lowest energy that is counted, as in the 2s bands of N, O and F, is left out, so its count can be short.", "Energies are from the valence-band top, and states are counted down to −12 eV, or −17 for Ba 5p. A shell may have gaps between its marks, so its centre is a mean and needn't be a level. Weight in a distant band can pull a mark far out, and the centre too.", "The shares of the highest filled and the lowest empty state are means over any states that are degenerate with them. Those within 0.3 eV can differ, since a flatter band nearby can outweigh that state.", "The rest of the states lies in shells that aren't named, such as most elements' outer s, or in no orbital, as between the atoms. Most metals' empty p shells aren't projected on, so their neighbours' counts and shares take in part of that weight.", "The empty d shell of Ba is projected on for the shares, and not for the counts.", "The d shell of Ba is wide enough to take in part of the neighbours' states, so its weight in the filled states can be too high.", "These states are calculated without spin–orbit coupling, which would split Au 5d and Ba 5p.", "The remaining notes are on the crystal's structure and ground state.", "In our tests on compounds of Rh, Ir, Pd, Pt or Au with oxygen or a halogen, the gap in r²SCAN was typically 30 to 50% narrower than HSE06's, which may itself be too wide."], "structure": {"origin_choice": 2, "cell": {"a": 6.473, "c": 10.268}, "sites": [["Ba", "4a", 0, 0.25, 0.125], ["Au", "8d", 0, 0, 0.5], ["O", "16f", 0.1488, 0.0153, 0.329]], "relaxed_in": "r²SCAN", "starting_structure": "a measured one from the Crystallography Open Database"}, "values": {"filled_shells": {"Ba 5p": {"electrons_per_atom": 5.9, "centre_eV": -10.8, "lower_mark_eV": -11.0, "upper_mark_eV": -9.6}, "Au 5d": {"electrons_per_atom": 8.8, "centre_eV": -3.97, "lower_mark_eV": -6.4, "upper_mark_eV": -1.1}, "O 2p": {"electrons_per_atom": 5.0, "centre_eV": -2.91, "lower_mark_eV": -6.4, "upper_mark_eV": -0.6}}, "shares_within_0.3_eV_of_the_valence_band_top_percent": {"O 2p": 66, "Au 5d": 29, "Ba 5d": 2, "the rest": 3}, "shares_within_0.3_eV_of_the_conduction_band_bottom_percent": {"O 2p": 45, "Au 5d": 41, "Ba 5d": 5, "the rest": 9}, "shares_of_the_highest_filled_state_percent": {"O 2p": 66, "Au 5d": 29, "Ba 5d": 2, "the rest": 4}, "shares_of_the_lowest_empty_state_percent": {"O 2p": 45, "Au 5d": 41, "Ba 5d": 4, "the rest": 10}}, "ground_state": {"method": "r²SCAN", "program": "our DFT code", "energy_above_hull_meV_per_atom": 0, "magnetic_order": "none"}, "notes_on_the_results": {"notes": ["The highest energy at which Ba 5p holds most of the states is −10.55 eV, and the next band begins 3.20 eV above that."]}, "run_times": {"this_property": ["Our DFT code, r²SCAN single point with density of states, 2 runs (14 atoms, 5×5×5 k-mesh, 11×11×11 k-mesh for the density of states): 18 to 21 s each on 16 vCPUs (Intel Xeon).", "Of these, the runs added for the analysis of the shells used 5.6 vCPU-minutes.", "Of these, the runs added for the analysis of the band edges used 4.8 vCPU-minutes."]}}